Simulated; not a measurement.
{"defect": "a vacancy of O", "place": "3.5 Å into the amorphous SiO₂ from interface 2, monoclinic ZrO₂(001) over amorphous SiO₂", "stack": "monoclinic ZrO₂(001) on amorphous SiO₂", "series": ["the O vacancy in a stack of monoclinic ZrO₂(001) on amorphous SiO₂, by its depth at interface 2, monoclinic ZrO₂(001) over amorphous SiO₂"], "model": "The clean cell has 267 atoms and is 11.6 × 11.7 Å in the plane. It repeats 13 Å of monoclinic ZrO₂ and 14 Å of amorphous SiO₂, with no vacuum. The periodic stack has 13 Å of monoclinic ZrO₂(001), at its own lattice, and 14 Å of amorphous SiO₂, with two abrupt interfaces and no hydrogen. The glass was melted and quenched between the crystal's faces, with springs to keep the crystal whole, on the learned potential NEP89, and then annealed on the learned potential PET-MAD, while a restraint kept the layers from polarising along the normal. This one was chosen from 8 that r²SCAN relaxed, by their energies, gaps, built-in fields and odd coordinations. It was made with Hf, of which Zr then replaced all. r²SCAN aged it by keeping whichever of 419 local disturbances lowered it, and relaxed its atoms and its period. It is one model of many possible local structures.", "method": "Plane-wave PAW DFT in our DFT code, with waves that fade out about a cutoff of 510 eV and end at 561, the one k-point (¼, ¼, ¼) and 0.01 eV of Gaussian smearing. The meta-GGA r²SCAN and the screened hybrid HSE06 each relaxed all the atoms, at a fixed lattice. The learned potential PET-MAD, which knows no charge, relaxed 48 starts near this site and proposed 14 forms. Rough neutral single points, and then the relaxed states' orbitals, suggested which charges could be stable with the Fermi level between about -0.6 and 6.8 eV on HSE06's scale below. No charge past ±4 was tried, nor past ±2 in a cell that differs from the clean one only by an O atom or an added H. r²SCAN relaxed the likeliest forms, and some that were built by rule, with the charge +2, +1 or 0. In each charge that it held, it also relaxed any new form among the lowest two that another learned potential found from those forms and 32 or more distortions. That search had two rounds, whose starts and forms are counted together, repeats included. The second had more and other distortions, and handed up to twice as many forms to r²SCAN. HSE06 relaxed the lowest of them and further starts, with the charge +2, +1 or 0. Each charge's lowest state was then solved again, in every functional, with a free spin and a search for lower electronic states. A charge counts only if it stays at the defect. Its periodic images are removed by this study's own solution of Komsa and Pasquarello's model, with a Gaussian charge and a fitted dipole between layers of calculated permittivity, lined up at the far atoms. As a check, HSE06 relaxed each state again in a cell of twice the area, without that search. A layer's band edges are calculated apart, in the same functional on a k-mesh, and lined up by the potential at its inner atoms. They are the bulk material's, and lack a thin layer's confinement, though a monolayer's are those of the lone sheet. A crystal's have r²SCAN's shift from spin–orbit coupling, which nothing else has, and a glass's lie in the tails of its bands. No energy has vibrations or temperature.", "known_errors": "Against 10 measured levels of dangling bonds at Si and SiC under SiO₂, HSE06 was 0.58 eV off on average (28% of the gap). That failed our check, as it did no better between like cases than predicting no change. On Si its +1/0 levels were on average 0.31 eV too low (28%), and its 0/−1 levels 0.13 eV too high (12%). On SiC those of a C adatom over a second-layer C, which may not be the measured centre, were 2.01 eV too high (62%). Against 46 measured levels of main-group defects in bulk crystals, placed in the middle of such stacks' channels, HSE06 gave a value for 43, and was 0.13 eV off on average (7% of the gap). That missed our marks, but beat predicting no change between like cases. Against 24 measured levels of transition metals placed likewise, HSE06 was 0.18 eV off on average (13% of the gap). That passed our check. Against 9 measured levels in insulators, which are less surely assigned, HSE06 gave a value for 7, and was 0.54 eV off on average (8% of the insulator's calculated gap), mostly too low. That missed our marks, but beat predicting no change between like cases. Against 36 measured valence offsets at insulators, HSE06 was 0.73 eV off on average (36% of their size), mostly too low. That missed our marks, but beat predicting no change between like cases. HSE06's isotropic hyperfine couplings were a median of 22% from 9 measured ones. That missed our marks, but beat predicting no change between like cases. A 4×4 k-mesh moved r²SCAN's formation energies of seven defects by up to 0.03 eV (about 1%) in a stack on Si that is 12 Å wide, and a Si vacancy's by 0.18 eV (about 5%) in one of 11 Å. The search for forms had one round unless the method says two, and it can miss a lower one, above all in a glass. After one round, a harder search put some charge over 0.1 eV lower in r²SCAN in 18 of 70 random defects, by 0.55 eV on average (19% of those formation energies) and up to 1.3. After two, a third round did so in 8 of 50 others, by 0.47 eV on average (23% of those formation energies) and up to 1.0. A state with fewer than two unpaired electrons had our DFT code's light search for lower electronic states, and its standard one lowered none of 180 such states. In 139 defects, VASP's r²SCAN levels on the same structures differed by 0.02 eV on average (0.8% of the first layer's HSE06 gap).", "notes": ["In r²SCAN charge +2 lies 1.45 eV lower, by its relaxation alone, once the defect has moved to a site nearby, which isn't counted here.", "In HSE06's charge +2 the stack has rebonded well beyond the defect, and an atom over 5 Å away has moved by over 1 Å. Its energy and levels include that rearrangement.", "The defect may have further levels in its own layer's wider gap, since a charge whose orbital lies in the bands of monoclinic ZrO₂ can't be kept on it here."], "conventions": "Edges, levels and orbitals count from each functional's own valence edge of monoclinic ZrO₂, where that layer comes nearest to the defect. A formation energy has the Fermi level there, and exchanges atoms with O₂ molecules. Atoms keep their numbers in the clean stack. The near atoms' places count from the defect's centre, with z across the layers. Each is at its periodic image nearest that, so a bond may cross the cell's edge. An IAO charge is an atom's charge in our DFT code's intrinsic atomic orbitals. A distortion includes any shift of whole layers against each other, which so small a cell can exaggerate.", "the_site_in_the_clean_stack_in_HSE06": {"atoms": [{"atom": "O132", "bonds_angstrom": ["Si 1.593", "Si 1.627"], "bond_angles_degrees": [118.4], "iao_charge": -0.91}], "distances_between_its_neighbours_angstrom": [2.77]}, "band_edges_eV": {"HSE06": {"monoclinic ZrO₂": {"valence": 0.0, "conduction": 5.21}, "amorphous SiO₂": {"valence": -0.61, "conduction": 6.86}}, "HISS": {"monoclinic ZrO₂": {"valence": 0.0, "conduction": 6.04}, "amorphous SiO₂": {"valence": -0.68, "conduction": 7.86}}, "TASK": {"monoclinic ZrO₂": {"valence": 0.0, "conduction": 4.91}, "amorphous SiO₂": {"valence": -0.53, "conduction": 7.97}}, "r²SCAN": {"monoclinic ZrO₂": {"valence": 0.0, "conduction": 4.15}, "amorphous SiO₂": {"valence": -0.46, "conduction": 5.9}}, "G₀W₀ from HSE06, in the bulk crystal, on HSE06's scale, with no like correction to the defect's levels": {"known_error": "G₀W₀'s edges aren't shown to be better than the hybrids'. It has no vertex terms or vibrations, its gap of Si is 1.41 eV, or 26% over the 1.12 measured at room temperature, and a start from r²SCAN made seven crystals' gaps 6 to 15% narrower.", "monoclinic ZrO₂": {"valence": -0.73, "conduction": 5.27}}}, "lowest held charges as the Fermi level rises through the gap of monoclinic ZrO₂": {"HSE06": ["+2", "0"], "HISS": ["+2", "0"], "TASK": ["+2", "0"], "r²SCAN": ["+2", "0"]}, "charge_transition_levels": [{"charges": "+2/+1", "eV": {"HSE06": 3.11, "HISS": 3.69, "TASK": 2.52, "r²SCAN": 2.34}, "against monoclinic ZrO₂": {"in the gap": ["HSE06", "HISS", "TASK", "r²SCAN"]}, "in_HSE06": {"both_charges_can_be_the_lowest": false, "mass_weighted_distortion_angstrom_root_u": 18.1, "note": "The two charges differ in their bonds, so the distortion and any relaxation energy include that rebonding, which may have a barrier.", "from the edges of monoclinic ZrO₂, eV": {"over_valence": 3.11, "under_conduction": 2.09}, "from the edges of amorphous SiO₂, eV": {"over_valence": 3.73, "under_conduction": 3.74}, "eV in a cell of twice the area": 3.04}}, {"charges": "+2/0", "eV": {"HSE06": 2.12, "HISS": 2.69, "TASK": 1.62, "r²SCAN": 1.44}, "against monoclinic ZrO₂": {"in the gap": ["HSE06", "HISS", "TASK", "r²SCAN"]}, "in_HSE06": {"both_charges_can_be_the_lowest": true, "mass_weighted_distortion_angstrom_root_u": 19.3, "note": "The two charges differ in their bonds, so the distortion and any relaxation energy include that rebonding, which may have a barrier.", "from the edges of monoclinic ZrO₂, eV": {"over_valence": 2.12, "under_conduction": 3.09}, "from the edges of amorphous SiO₂, eV": {"over_valence": 2.73, "under_conduction": 4.74}, "eV in a cell of twice the area": 2.07}}, {"charges": "+1/0", "eV": {"HSE06": 1.13, "HISS": 1.7, "TASK": 0.72, "r²SCAN": 0.55}, "against monoclinic ZrO₂": {"in the gap": ["HSE06", "HISS", "TASK", "r²SCAN"]}, "in_HSE06": {"both_charges_can_be_the_lowest": false, "mass_weighted_distortion_angstrom_root_u": 2.9, "from the edges of monoclinic ZrO₂, eV": {"over_valence": 1.13, "under_conduction": 4.08}, "from the edges of amorphous SiO₂, eV": {"over_valence": 1.74, "under_conduction": 5.73}, "at the fixed atoms of charge +1": {"vertical_level_eV": 3.2, "relaxation_energy_eV": 2.08}, "eV in a cell of twice the area": 1.1}}], "U = E(q+1) + E(q−1) − 2E(q), in eV, by q": {"+1": {"HSE06": -1.99, "HISS": -1.98, "TASK": -1.8, "r²SCAN": -1.79}}, "charge_states": [{"charge": "+2", "formation_energy_eV": {"HSE06": 0.77, "HISS": -0.01, "r²SCAN": 2.28}, "in_HSE06": {"net_spin_moment_mu_B": 0, "atoms": [{"atom": "Si156", "bonds_angstrom": {"O198": 1.579, "O222": 1.589, "O208": 1.608, "O150": 1.811}, "bond_angles_degrees": [87.7, 99.9, 109.3, 117.3, 117.5, 117.8], "iao_charge": 1.83, "iao_charge_in_the_clean_stack": 1.82}, {"atom": "Si188", "bonds_angstrom": {"O134": 1.596, "O203": 1.597, "O262": 1.607, "O212": 1.721}, "bond_angles_degrees": [102.3, 106.8, 107.7, 108.6, 112.5, 118.4], "iao_charge": 1.76, "iao_charge_in_the_clean_stack": 1.82}, {"atom": "Zr5", "bonds_angstrom": {"O128": 1.994, "O112": 2.032, "O110": 2.064, "O223": 2.078, "O251": 2.25, "O212": 2.327}, "iao_charge": 1.64, "iao_charge_in_the_clean_stack": 1.63}, {"atom": "O239", "bonds_angstrom": {"Si187": 1.626, "Si159": 1.644}, "bond_angles_degrees": [137.9], "iao_charge": -0.9, "iao_charge_in_the_clean_stack": -0.9}, {"atom": "Zr8", "bonds_angstrom": {"O143": 2.009, "O102": 2.109, "O126": 2.155, "O113": 2.178, "O95": 2.273, "O203": 2.314, "O234": 2.356}, "iao_charge": 1.65, "iao_charge_in_the_clean_stack": 1.65}, {"atom": "O212", "bonds_angstrom": {"Si188": 1.721, "Si187": 1.722, "Zr5": 2.327}, "bond_angles_degrees": [110.0, 122.0, 125.9], "iao_charge": -0.91, "iao_charge_in_the_clean_stack": -0.89}], "distances_across_the_defect_angstrom": {"Si156–Si188": 4.49}, "new_bonds_angstrom": {"Zr2–O96": 2.79, "Zr8–O203": 2.31, "Zr18–O126": 2.4, "O150–Si156": 1.81, "Si188–O212": 1.72}, "broken_bonds_angstrom": {"Zr5–O239": 3.31, "Zr8–O212": 3.37}, "largest_move_of_a_host_atom_angstrom": {"within 5 Å": 1.96, "beyond": 1.2}, "included_correction_for_periodic_images_eV": 0.31, "near_atoms_angstrom": {"Si156": [2.17, -0.15, -0.52], "O208": [2.18, 0.36, 1.0], "O198": [1.79, -1.66, -0.78], "O222": [1.8, 0.9, -1.65], "O262": [-1.63, -1.27, 1.62], "O134": [0.76, -2.24, 1.69], "Si188": [-0.53, -1.94, 2.58], "O144": [-2.19, 2.61, 1.46], "Si182": [3.72, 0.91, 1.03], "Si176": [2.36, 0.53, -3.16], "O150": [3.97, 0.03, -0.51], "O257": [1.11, -0.15, -3.86], "O203": [-0.08, -1.15, 3.89], "Si181": [-3.18, -1.54, 2.02], "Si168": [2.7, -3.04, -0.69], "O220": [-3.12, 2.65, -1.07], "Si164": [1.49, -3.68, 1.81], "O226": [2.77, -3.58, 0.84], "O212": [-1.05, -3.45, 3.22], "O251": [-3.09, -1.75, 3.65], "O143": [3.0, -1.56, 3.88], "O234": [1.74, -3.98, 3.38], "Si187": [-0.81, -4.99, 2.49], "Zr8": [1.54, -2.32, 5.04], "O239": [-2.35, -5.23, 2.02], "O126": [0.92, -0.49, 5.99], "Si159": [-3.77, -4.4, 2.01], "Zr5": [-2.68, -3.59, 4.87], "O223": [-4.2, -4.2, 3.59], "O112": [-2.66, -1.99, 6.13], "O95": [-0.14, -2.97, 6.42], "O102": [3.07, -1.87, 6.42], "O113": [2.04, -4.25, 5.94], "O128": [-2.2, -5.48, 5.28], "O110": [-4.12, -4.12, 6.25]}}, "change of HSE06's formation energy in a cell of twice the area, eV": 0.09, "higher_forms_without_the_electronic_search": {"r²SCAN": [{"eV_higher": 1.09, "net_spin_moment_mu_B": 0, "new_bonds_angstrom": {"O150–Si156": 1.79}}]}}, {"charge": "+1", "formation_energy_eV": {"HSE06": 3.88, "HISS": 3.68, "r²SCAN": 4.61}, "in_HSE06": {"net_spin_moment_mu_B": 1, "atoms": [{"atom": "Si156", "bonds_angstrom": {"O208": 1.592, "O198": 1.604, "O222": 1.604}, "bond_angles_degrees": [111.1, 112.6, 113.8], "iao_charge": 1.55, "iao_charge_in_the_clean_stack": 1.82}, {"atom": "Si188", "bonds_angstrom": {"O203": 1.542, "O134": 1.588, "O262": 1.592}, "bond_angles_degrees": [114.4, 115.2, 120.1], "iao_charge": 1.62, "iao_charge_in_the_clean_stack": 1.82}], "distances_across_the_defect_angstrom": {"Si156–Si188": 2.67}, "largest_move_of_a_host_atom_angstrom": {"within 5 Å": 0.35, "beyond": 0.3}, "hirshfeld_spins": {"Si156": 0.37, "Si188": 0.25, "O203": 0.08, "O198": 0.07}, "hyperfine_couplings_MHz": [{"atom": "Si156", "isotope": "Si-29", "isotropic": -413.9, "principal_values": [-483.8, -379.5, -378.4]}, {"atom": "Si188", "isotope": "Si-29", "isotropic": -146.1, "principal_values": [-180.9, -128.9, -128.5]}, {"atom": "O198", "isotope": "O-17", "isotropic": -58.0, "principal_values": [-82.7, -45.9, -45.3]}, {"atom": "O208", "isotope": "O-17", "isotropic": -55.6, "principal_values": [-73.9, -46.7, -46.1]}], "localised_orbitals": [{"eV": -0.31, "spin": "up", "filling": 1.0, "share_on_the_near_atoms": 0.77, "largest_shares": {"Si156": 0.24, "Si188": 0.14, "O203": 0.12, "O198": 0.08}}, {"eV": 2.4, "spin": "down", "filling": 0.0, "share_on_the_near_atoms": 0.94, "largest_shares": {"Si156": 0.35, "Si188": 0.24, "O203": 0.08, "O198": 0.07}}], "included_correction_for_periodic_images_eV": 0.11, "near_atoms_angstrom": {"Si156": [1.45, -0.13, -0.32], "Si188": [-0.24, -0.75, 1.65], "O262": [-1.71, -1.12, 1.16], "O198": [1.45, -1.63, -0.89], "O222": [1.66, 0.99, -1.45], "O203": [-0.01, 0.5, 2.51], "O208": [2.48, 0.06, 0.88], "O134": [0.66, -2.01, 2.01], "O144": [-2.21, 2.63, 1.47], "Si176": [2.31, 0.66, -2.94], "O257": [1.11, -0.07, -3.7], "Si168": [2.56, -2.85, -0.72], "Si181": [-3.12, -1.48, 1.91], "Si182": [3.92, 0.83, 0.88], "Si164": [1.31, -3.5, 1.86], "O220": [-3.07, 2.7, -1.05], "O226": [2.5, -3.4, 0.8]}}, "change of HSE06's formation energy in a cell of twice the area, eV": 0.01}, {"charge": "0", "formation_energy_eV": {"HSE06": 5.01, "HISS": 5.38, "r²SCAN": 5.16}, "in_HSE06": {"net_spin_moment_mu_B": 0, "atoms": [{"atom": "Si156", "bonds_angstrom": {"O208": 1.63, "O198": 1.638, "O222": 1.644, "Si188": 2.315}, "bond_angles_degrees": [91.0, 102.8, 105.2, 106.7, 107.9, 139.7], "iao_charge": 1.35, "iao_charge_in_the_clean_stack": 1.82}, {"atom": "Si188", "bonds_angstrom": {"O203": 1.582, "O262": 1.625, "O134": 1.65, "Si156": 2.315}, "bond_angles_degrees": [97.4, 105.9, 107.9, 109.1, 112.2, 122.2], "iao_charge": 1.41, "iao_charge_in_the_clean_stack": 1.82}], "distances_across_the_defect_angstrom": {"Si156–Si188": 2.31}, "new_bonds_angstrom": {"Si156–Si188": 2.31}, "largest_move_of_a_host_atom_angstrom": {"within 5 Å": 0.39, "beyond": 0.36}, "localised_orbitals": [{"eV": 0.39, "spin": "both", "filling": 1.0, "share_on_the_near_atoms": 0.88, "largest_shares": {"Si156": 0.24, "Si188": 0.2, "O203": 0.14, "O198": 0.09}}], "included_correction_for_periodic_images_eV": 0.0, "near_atoms_angstrom": {"Si156": [1.32, -0.19, -0.26], "Si188": [-0.18, -0.66, 1.45], "O222": [1.58, 0.94, -1.41], "O262": [-1.73, -1.07, 1.15], "O198": [1.51, -1.65, -0.98], "O203": [-0.06, 0.45, 2.56], "O208": [2.52, 0.0, 0.82], "O134": [0.59, -1.99, 2.05], "Si176": [2.29, 0.64, -2.86], "O144": [-2.21, 2.62, 1.47], "O257": [1.16, -0.13, -3.71], "Si168": [2.58, -2.84, -0.72], "Si181": [-3.09, -1.46, 1.91], "Si182": [3.92, 0.78, 0.88], "Si164": [1.26, -3.44, 1.85], "O220": [-3.06, 2.69, -1.05], "O226": [2.47, -3.38, 0.81]}}, "change of HSE06's formation energy in a cell of twice the area, eV": -0.01}], "to_add_to_HSE06's_formation_energies_eV": {"with O from amorphous SiO₂ that is in equilibrium with the element Si": -4.29}, "agreement_of_the_functionals": {"formation_energies_of_one_sign": "2 of 3"}, "run_times": ["r²SCAN relaxation in our DFT code, 16 runs (266 to 267 atoms): 86 to 1,174 s each on 16 vCPUs (AMD EPYC, Intel Xeon, Intel Xeon 6975P-C).", "search of the defect's forms with the learned potential PET-MAD, 2 runs (266 atoms): 331 to 518 s each on 16 vCPUs (AMD EPYC).", "r²SCAN single point with a search for lower states in our DFT code, 4 runs (266 to 267 atoms): 264 to 693 s each on 16 vCPUs (AMD EPYC, Intel Xeon).", "r²SCAN rough single points on the proposed forms in our DFT code, 2 runs (266 atoms): 117 to 149 s each on 16 vCPUs (AMD EPYC).", "relaxations with a learned potential, and not DFT, 6 runs (266 atoms): 5 to 20 s each on one shared H100.", "HSE06 relaxation in our DFT code, 3 runs (266 to 267 atoms): 598 to 1,369 s each on 16 vCPUs (AMD EPYC, AMD EPYC 9755).", "HSE06 single point with a search for lower states in our DFT code, 6 runs (266 to 267 atoms): 864 to 5,227 s each on 32 vCPUs (AMD EPYC, Intel Xeon).", "HSE06 relaxation in our DFT code (266 atoms): 618 s on 32 vCPUs (AMD EPYC).", "HISS single point with a search for lower states in our DFT code, 3 runs (266 atoms): 1,060 to 3,631 s each on 32 vCPUs (AMD EPYC, Intel Xeon).", "HISS single point with a search for lower states in our DFT code (267 atoms): 72 s on one H100.", "TASK single point with a search for lower states in our DFT code, 4 runs (266 to 267 atoms): 221 to 710 s each on 16 vCPUs (AMD EPYC, Intel Xeon).", "HSE06 relaxation in our DFT code (534 atoms): 2,003 s on 60 vCPUs (Intel Xeon).", "HSE06 relaxation in our DFT code, 3 runs (533 atoms): 52 to 113 s each on one H100."]}